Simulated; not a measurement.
{"formula": "NaFeAs", "space_group": "P4/nmm", "property": "electric field gradients and quadrupole couplings", "method": {"name": "r²SCAN", "program": "dft", "known_error": "In our tests on 74 crystals, none a known magnet or with a U, 83 quadrupole couplings lay typically 10% from the measured ones, but small ones can be far off, and in four salts with nearly degenerate d orbitals Fe's Mössbauer splittings were mostly 1.6 to 3 times too large."}, "notes": ["The gradients are for atoms at rest. Vzz is the tensor's principal value of largest size. A coupling is the size of eQVzz/h, for the isotope's tabulated quadrupole moment Q (Stone, IAEA, INDC(NDS)-0833, 2021).", "The gradients are those of the magnetic state, whose order, uneven filling of the orbitals or slight distortion can give a site a gradient or an asymmetry that the structure's symmetry forbids. Where it makes a site's atoms differ, the largest is given. An NQR line leaves out the hyperfine field of that order, which would split it.", "The remaining notes are on the crystal's structure and ground state.", "In square sheets of Fe in tetrahedra, r²SCAN gives moments that are too large, and often a gap. Real crystals with such sheets are mostly metals, with smaller moments or, as in FeSe and LiFeAs, no magnetic order.", "r²SCAN can choose the wrong magnetic order, or give one to a crystal that really has none."], "caution": "The crystal's structure or ground state is in some doubt; see the notes after the results.", "values": {"sites": {"Na": {"Vzz_1e21_V_per_m2": -0.178, "asymmetry": 0.51, "isotope": "23Na", "quadrupole_coupling_size_MHz": 0.447, "highest_NQR_line_MHz": 0.233}, "Fe": {"Vzz_1e21_V_per_m2": -2.27, "asymmetry": 0.4}, "As": {"Vzz_1e21_V_per_m2": -1.54, "asymmetry": 0.23, "Vzz_axis": "along c", "isotope": "75As", "quadrupole_coupling_size_MHz": 11.6, "highest_NQR_line_MHz": 5.86}}}, "structure": {"origin_choice": 2, "cell": {"a": 4.044, "c": 6.919}, "sites": [["Na", "2c", 0.25, 0.25, 0.3514], ["Fe", "2a", 0.75, 0.25, 0], ["As", "2c", 0.25, 0.25, 0.7939]], "relaxed_in": "r²SCAN", "starting_structure": "a calculated one from the Materials Project"}, "ground_state": {"method": "r²SCAN", "program": "dft", "energy_above_hull_meV_per_atom": 0, "magnetic_order": "antiferromagnetic"}, "notes_on_the_results": {"notes": ["By Löwdin's projections, As's p orbital along the axis of Vzz holds 1.51 electrons, and the two across it 1.45 each on average. These counts move charge from anions to cations, so they compare only between sites with like neighbours, and to about 0.03 electron. In our tests an imbalance of under 0.2 electron followed the gradient poorly.", "The remaining notes are on the crystal's structure and ground state.", "Learned potentials relaxed some other structures of this formula and put them higher, and DFT didn't calculate them, so one may still be lower.", "In its magnetic order, a distortion strains the crystal by up to 1.6%, which is averaged out in the structure that is given."]}, "run_times": {"this_property": ["r²SCAN single point with electric field gradients (12 atoms, 200 k-points, spin-polarised): 17 s on 16 vCPUs (AMD EPYC).", "r²SCAN single point (12 atoms, 200 k-points, spin-polarised): 21 s on 16 vCPUs (AMD EPYC).", "Together these used 10 vCPU-minutes."]}}